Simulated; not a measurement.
{"material": "amorphous Tb₀.₈Sr₀.₂O₁.₄ on 4H-SiC", "family": "amorphous insulators on GaN and silicon carbide", "design": {"channel": "4H-SiC", "host": "Tb", "guest": "Sr", "share": 0.2, "nitrogen": 0}, "what": "one cell of amorphous Tb₀.₈Sr₀.₂O₁.₄", "formula": "Sr8Tb32O56", "method": "Quenched from the melt with the learned potential PET-MAD, which also gave the vibrations, and relaxed with its cell in r²SCAN (our DFT code). The gap with vibrations is from one snapshot, so its difference from the gap at rest is noisy. A gap is at Γ. It passes over one filled level for every 20 anions, and up to as many empty ones that are spread over fewer than ten atoms. The optical permittivity is from r²SCAN in VASP.", "check_against_measurements": {"summary": "Barriers for holes were compared with 18 photoemission values from three groups, mostly of simple oxides on GaN. A change of insulator within one group's values was 0.63 eV off, against 1.03 eV for predicting no change, but among the metal oxides alone it was hardly better than predicting no change. Barriers for electrons failed the same check (1.6 eV off, no better than no change), and oxynitrides, the interface's own dipole and the other properties are unchecked.", "properties": {"barrier for holes": {"bar": "missed, with an error in a change of 0.63 eV, where 0.5 was allowed and predicting no change gives 1.03", "least_change_taken_as_resolved": "0.65 eV"}}, "failed": {"barrier for electrons": "an error in a change of 1.63 eV, against a bar of 0.50 and 1.60 for predicting no change"}}, "known_limit": "Against 12 measured cases on GaN and SiC, ten of this method's conduction edges were within about 0.8 eV, as often high as low. MgO's was about 3 eV too low, and that of an oxide of Al and Ti 1.5 eV too high. So a change in the barrier for electrons between insulators was no better than predicting none. Where our DFT code holds a lanthanide's 4f shell in the core, it uses pslibrary's PAW files with an added f projector. That projector was set by agreement with VASP, so a repeat in VASP isn't wholly independent.", "caveats": ["The learned potential treated Tb as Y. DFT has Tb with its 4f shell in the core, so the edges leave out any 4f levels.", "By our own rule, a cell is partly crystallised if its cations' strongest Bragg peak is over half a perfect crystal's. Glassy ones have 0.15 to 0.4 of it, and some lie between.", "The hybrid's gaps of these glasses can miss those of real films by about 2 eV either way. Silica's is 9.9 eV against a measured 8.9 (Afanas'ev and Stesmans, 2000), and MgO's barriers on GaN are 2.3 eV for holes and 0.1 for electrons, against a measured 1.2 and 2.8 (Supardan and colleagues, 2019)."], "quench_ps": 13.8, "partly_crystallised": false, "density_g_cm3": 7.073, "optical_permittivity_zz": 3.71, "gap_ev": {"r2scan": 3.651, "hse06": 4.615, "dielectric_dependent_pbe0": 5.518, "dielectric_dependent_pbe0_with_vibrations": 5.368}, "cations": {"Sr": {"anions_around": 6.0, "median_bond_angstrom": 2.561}, "Tb": {"anions_around": 5.875, "median_bond_angstrom": 2.291}}, "largest_force_left_ev_angstrom": 0.069, "structure_from_learned_potential": {"lattice_angstrom": [[11.77, 0.0, 0.0], [0.0, 11.77, 0.0], [0.0, 0.0, 11.77]], "sites_fractional": [["O", 0.3897, 0.194, 0.4261], ["Tb", 0.3453, 0.4908, 0.0605], ["O", 0.0543, 0.6307, 0.2948], ["Tb", 0.3254, 0.9992, 0.0906], ["Tb", 0.3872, 0.2014, 0.8167], ["O", 0.0259, 0.3533, 0.9767], ["O", 0.3972, 0.037, 0.7281], ["Tb", 0.858, 0.3453, 0.4959], ["O", 0.4734, 0.8668, 0.5157], ["O", 0.0282, 0.1216, 0.0263], ["O", 0.9045, 0.3913, 0.2996], ["O", 0.7198, 0.9481, 0.3286], ["O", 0.787, 0.5833, 0.7628], ["Tb", 0.7184, 0.1824, 0.7291], ["Sr", 0.066, 0.1544, 0.6356], ["Tb", 0.3259, 0.342, 0.5139], ["O", 0.9102, 0.8521, 0.8597], ["Tb", 0.6312, 0.5375, 0.1405], ["Tb", 0.4055, 0.2717, 0.2391], ["Tb", 0.2692, 0.4623, 0.7894], ["O", 0.5179, 0.0979, 0.0373], ["O", 0.3488, 0.6319, 0.4519], ["Tb", 0.8896, 0.2371, 0.0155], ["Tb", 0.2583, 0.9491, 0.8151], ["Tb", 0.8076, 0.8237, 0.2062], ["O", 0.631, 0.0919, 0.5697], ["O", 0.9884, 0.3488, 0.62], ["O", 0.2854, 0.6384, 0.1741], ["O", 0.7476, 0.1679, 0.1148], ["O", 0.1031, 0.5262, 0.745], ["O", 0.417, 0.856, 0.0006], ["O", 0.5778, 0.2114, 0.2836], ["Tb", 0.7466, 0.3036, 0.2469], ["Sr", 0.9231, 0.4253, 0.8055], ["O", 0.2125, 0.4019, 0.1601], ["Tb", 0.4092, 0.7078, 0.6053], ["O", 0.6007, 0.6505, 0.542], ["O", 0.1754, 0.4485, 0.478], ["Tb", 0.854, 0.5704, 0.3223], ["Tb", 0.5854, 0.2366, 0.4737], ["O", 0.9776, 0.868, 0.1593], ["O", 0.7762, 0.2029, 0.4065], ["O", 0.2828, 0.2934, 0.6891], ["O", 0.1714, 0.8726, 0.9822], ["Tb", 0.2315, 0.5387, 0.3249], ["Tb", 0.4269, 0.7634, 0.1765], ["O", 0.2979, 0.7792, 0.7465], ["O", 0.6732, 0.4677, 0.3154], ["Tb", 0.1802, 0.2447, 0.0346], ["Tb", 0.7912, 0.6777, 0.6034], ["Tb", 0.4195, 0.703, 0.8811], ["O", 0.306, 0.3462, 0.9309], ["O", 0.2797, 0.1546, 0.1756], ["Tb", 0.8009, 0.0333, 0.4838], ["O", 0.6444, 0.0382, 0.8106], ["Sr", 0.0182, 0.8088, 0.4164], ["Tb", 0.6251, 0.8068, 0.4201], ["O", 0.5023, 0.381, 0.1042], ["Sr", 0.1085, 0.7082, 0.8345], ["O", 0.0915, 0.9861, 0.7531], ["Tb", 0.6234, 0.0455, 0.196], ["Sr", 0.8219, 0.6922, 0.9407], ["O", 0.5602, 0.6849, 0.2856], ["O", 0.2735, 0.1013, 0.9338], ["Tb", 0.5189, 0.5368, 0.4096], ["Sr", 0.6009, 0.465, 0.7074], ["Tb", 0.932, 0.9146, 0.6868], ["Sr", 0.3502, 0.9887, 0.3867], ["Tb", 0.132, 0.7525, 0.1352], ["Tb", 0.0054, 0.9478, 0.9877], ["O", 0.5533, 0.2863, 0.8218], ["O", 0.7425, 0.8682, 0.5849], ["O", 0.7892, 0.6425, 0.1523], ["O", 0.9822, 0.9845, 0.5009], ["Tb", 0.5589, 0.9498, 0.6691], ["O", 0.2572, 0.8722, 0.2218], ["O", 0.8701, 0.533, 0.5063], ["Tb", 0.0485, 0.5301, 0.5753], ["O", 0.499, 0.3957, 0.5363], ["O", 0.8686, 0.0963, 0.6615], ["O", 0.8155, 0.7419, 0.3851], ["O", 0.4748, 0.9413, 0.2378], ["Sr", 0.0197, 0.4866, 0.123], ["O", 0.2725, 0.5921, 0.9242], ["O", 0.5519, 0.8086, 0.7981], ["O", 0.4199, 0.5662, 0.7346], ["O", 0.3828, 0.4275, 0.3341], ["Tb", 0.5818, 0.9369, 0.9432], ["O", 0.7125, 0.325, 0.6022], ["O", 0.7917, 0.2706, 0.8726], ["Tb", 0.615, 0.2673, 0.996], ["O", 0.0189, 0.6566, 0.011], ["O", 0.4962, 0.626, 0.0436], ["O", 0.6988, 0.8969, 0.0784], ["O", 0.7452, 0.3975, 0.0772], ["O", 0.98, 0.7316, 0.6109]]}, "structure_after_r2scan": {"lattice_angstrom": [[11.158, 0.004, 0.402], [0.004, 11.715, 0.148], [0.402, 0.148, 12.018]], "sites_fractional": [["O", 0.3751, 0.1984, 0.4496], ["Tb", 0.3513, 0.4913, 0.0729], ["O", 0.041, 0.6142, 0.2469], ["Tb", 0.3011, 0.9941, 0.0877], ["Tb", 0.3924, 0.2171, 0.8227], ["O", 0.0658, 0.3635, 0.9485], ["O", 0.4459, 0.0316, 0.7877], ["Tb", 0.9115, 0.3137, 0.5258], ["O", 0.4484, 0.8587, 0.5299], ["O", 0.0274, 0.125, 0.0399], ["O", 0.9124, 0.3798, 0.1965], ["O", 0.734, 0.9406, 0.3114], ["O", 0.7687, 0.6094, 0.7349], ["Tb", 0.7376, 0.1673, 0.7309], ["Sr", 0.0612, 0.2078, 0.7673], ["Tb", 0.2958, 0.3495, 0.5324], ["O", 0.9687, 0.9072, 0.8218], ["Tb", 0.6394, 0.5283, 0.1299], ["Tb", 0.3949, 0.2661, 0.2658], ["Tb", 0.2256, 0.4641, 0.8313], ["O", 0.5102, 0.0971, 0.0446], ["O", 0.2599, 0.575, 0.5396], ["Tb", 0.9013, 0.2628, 0.0229], ["Tb", 0.2626, 0.9655, 0.813], ["Tb", 0.8128, 0.7976, 0.1865], ["O", 0.6351, 0.0871, 0.5798], ["O", 0.999, 0.369, 0.6672], ["O", 0.2892, 0.6227, 0.1984], ["O", 0.7397, 0.1786, 0.108], ["O", 0.0704, 0.5543, 0.7714], ["O", 0.4211, 0.8555, 0.0168], ["O", 0.5749, 0.1858, 0.3018], ["Tb", 0.751, 0.2841, 0.2565], ["Sr", 0.8726, 0.4477, 0.8089], ["O", 0.2312, 0.3774, 0.1783], ["Tb", 0.3829, 0.6866, 0.6188], ["O", 0.5713, 0.6422, 0.5364], ["O", 0.1134, 0.3935, 0.4593], ["Tb", 0.8619, 0.5425, 0.3154], ["Tb", 0.5905, 0.2366, 0.4889], ["O", 0.9899, 0.8664, 0.1778], ["O", 0.7947, 0.2092, 0.4104], ["O", 0.2682, 0.3124, 0.7197], ["O", 0.1706, 0.8909, 0.9811], ["Tb", 0.1852, 0.4928, 0.3104], ["Tb", 0.4272, 0.7581, 0.1829], ["O", 0.3025, 0.79, 0.7611], ["O", 0.6746, 0.4475, 0.3131], ["Tb", 0.1858, 0.2452, 0.0559], ["Tb", 0.8023, 0.6826, 0.5652], ["Tb", 0.4173, 0.7069, 0.892], ["O", 0.3308, 0.3497, 0.9495], ["O", 0.2804, 0.1396, 0.1953], ["Tb", 0.8054, 0.0233, 0.4603], ["O", 0.7059, 0.9888, 0.7915], ["Sr", 0.0372, 0.8042, 0.3704], ["Tb", 0.6042, 0.8082, 0.4056], ["O", 0.508, 0.376, 0.1301], ["Sr", 0.0954, 0.7364, 0.8328], ["O", 0.1644, 0.0341, 0.6809], ["Tb", 0.6222, 0.0331, 0.1926], ["Sr", 0.7852, 0.7797, 0.8533], ["O", 0.5574, 0.669, 0.2844], ["O", 0.2628, 0.1156, 0.9341], ["Tb", 0.5204, 0.5224, 0.4074], ["Sr", 0.594, 0.469, 0.6984], ["Tb", 0.0001, 0.9577, 0.6407], ["Sr", 0.3354, 0.9971, 0.4062], ["Tb", 0.1409, 0.7411, 0.1168], ["Tb", 0.9817, 0.9467, 0.0028], ["O", 0.5794, 0.274, 0.8249], ["O", 0.7236, 0.8616, 0.5521], ["O", 0.7999, 0.6168, 0.1544], ["O", 0.9885, 0.968, 0.4592], ["Tb", 0.5702, 0.9271, 0.6661], ["O", 0.2477, 0.8576, 0.2184], ["O", 0.8892, 0.5156, 0.4962], ["Tb", 0.0632, 0.5439, 0.5896], ["O", 0.4907, 0.3912, 0.5477], ["O", 0.9067, 0.1259, 0.6238], ["O", 0.8098, 0.7178, 0.3687], ["O", 0.4885, 0.9117, 0.2787], ["Sr", 0.974, 0.5322, 0.0565], ["O", 0.2285, 0.6077, 0.9698], ["O", 0.5684, 0.7996, 0.815], ["O", 0.4008, 0.5654, 0.7682], ["O", 0.3634, 0.4283, 0.3582], ["Tb", 0.5752, 0.9581, 0.9319], ["O", 0.7284, 0.3203, 0.611], ["O", 0.85, 0.2348, 0.8582], ["Tb", 0.6071, 0.2711, 0.0039], ["O", 0.9629, 0.736, 0.001], ["O", 0.5002, 0.6221, 0.0435], ["O", 0.716, 0.9039, 0.0576], ["O", 0.7477, 0.4154, 0.0101], ["O", 0.993, 0.7354, 0.5845]]}, "run_times": ["r²SCAN and HSE06 on the channel's crystal in our DFT code (8 atoms): 8 s on 16 vCPUs (Intel Xeon).", "melt, quench and vibrations of the glass with PET-MAD, 6 runs (96 atoms): 1,608 to 1,834 s each on 4 vCPUs (AMD EPYC).", "r²SCAN relaxation of the glass in our DFT code, 6 runs (96 atoms): 208 to 1,047 s each on 16 vCPUs (Intel Xeon).", "levels of the glass in our DFT code, once with HSE06 and twice with dielectric-dependent PBE0, 6 runs (96 atoms): 260 to 609 s each on 16 vCPUs (Intel Xeon).", "melt and quench of the insulator on the channel with PET-MAD, 10 runs (276 atoms): 628 to 2,220 s each on 16 vCPUs (AMD EPYC, Intel Xeon).", "r²SCAN relaxation of the stack in our DFT code, 10 runs (372 atoms): 329 to 568 s each on 16 vCPUs (Intel Xeon)."]}